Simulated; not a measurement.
{"formula": "Nb5Mo4Zn", "space_group": "P4/mmm", "property": "relaxed structure and formation energy", "method": {"name": "r²SCAN", "program": "dft", "known_error": "On alloys and other crystals with few anions or none in our tests, it missed measured formation enthalpies by 0.05 eV per atom and volumes by 1.5% on average. Its competing phases and elements may have used any of our builds. Put on one zero, their energies agreed within 0.13 meV per atom in nine of ten, but about one magnetic run in fifty ended in another state."}, "notes": ["A learned potential took the relaxation's first steps, and DFT finished it. No distortion of lower symmetry was looked for, except any that an order of spins or orbitals brings, so the crystal may be unstable against one.", "The hull is built from a list of measured and predicted phases of these elements, in the same method. Most of those were relaxed by a learned potential and then loosely by DFT, which in a few left the potential's cell as it was.", "In our tests the cohesive energies of 22 transition metals missed by 0.4 eV per atom on average, and a compound carries its elements' errors in proportion.", "The states at the Fermi level are averaged over about 0.1 eV.", "A label such as Nb1 counts that element's sites, in the structure's order.", "The formation energy is relative to bcc Nb, bcc Mo and hcp Zn.", "Our list of phases has no other structure of this formula, so none was compared."], "values": {"formation_energy_eV_per_atom": -0.108, "energy_above_hull_meV_per_atom": 35, "cohesive_energy_eV_per_atom": 5.72, "band_gap_eV": 0.0, "states_at_fermi_level_per_eV_per_atom": 0.53, "unenhanced_sommerfeld_coefficient_mJ_per_K2_per_mol_of_atoms": 1.25, "density_g_per_cm3": 9.16, "volume_Å3_per_atom": 16.56, "magnetic_order": "none", "dimensions_of_bonding": 3, "is_polar": false, "nearest_neighbours_Å": {"Nb–Mo": 2.75, "Nb–Zn": 2.76}, "neighbours": {"Nb1": "8 Mo at 2.80 Å and 6 Nb (2 at 3.20 and 4 at 3.25 Å)", "Nb2": "8 Mo (4 at 2.80 and 4 at 2.81 Å) and 6 Nb (1 at 3.12, 1 at 3.20 and 4 at 3.25 Å)", "Nb3": "4 Mo at 2.75 Å, 4 Zn at 2.76 Å and 6 Nb (1 at 3.06, 1 at 3.12 and 4 at 3.25 Å)", "Mo1": "8 Nb at 2.80 Å and 6 Mo (1 at 3.19, 1 at 3.22 and 4 at 3.25 Å)", "Mo2": "8 Nb (4 at 2.75 and 4 at 2.81 Å), 1 Zn at 3.03 Å and 5 Mo (1 at 3.22 and 4 at 3.25 Å)", "Zn": "8 Nb at 2.76 Å, 2 Mo at 3.03 Å and 4 Zn at 3.25 Å"}, "lowest_mixture_of_other_formulas": [{"formula": "NbMo", "space_group": "Pm-3m", "share_of_atoms": 0.686, "formation_energy_eV_per_atom": -0.13, "structure_is_from": "OQMD"}, {"formula": "Nb6Zn7", "space_group": "R-3m", "share_of_atoms": 0.186, "formation_energy_eV_per_atom": -0.204, "structure_is_from": "the Materials Project"}, {"formula": "Nb5Mo4", "space_group": "P-3m1", "share_of_atoms": 0.129, "formation_energy_eV_per_atom": -0.125, "structure_is_by_analogy": true}], "energy_above_that_mixture_meV_per_atom": 35}, "structure": {"cell": {"a": 3.248, "c": 15.694}, "sites": [["Nb", "1a", 0, 0, 0], ["Nb", "2g", 0, 0, 0.2037], ["Nb", "2g", 0, 0, 0.4026], ["Mo", "2h", 0.5, 0.5, 0.1018], ["Mo", "2h", 0.5, 0.5, 0.3067], ["Zn", "1d", 0.5, 0.5, 0.5]], "relaxed_in": "r²SCAN", "before_relaxation": {"source": "a calculated one from the Alexandria database", "space_group": "P4/mmm", "cell": {"a": 3.263, "c": 15.823}, "sites": [["Nb", "1a", 0, 0, 0], ["Nb", "2g", 0, 0, 0.2035], ["Nb", "2g", 0, 0, 0.4023], ["Mo", "2h", 0.5, 0.5, 0.1014], ["Mo", "2h", 0.5, 0.5, 0.306], ["Zn", "1d", 0.5, 0.5, 0.5]]}}, "notes_on_the_results": {"notes": ["No lower state came from starting with parallel or opposed spins."]}, "run_times": {"relaxation_and_ground_state": ["The learned potential PET-MAD, first guess at the structure, which DFT may not use (10 atoms): 13 s on 4 vCPUs (AMD EPYC).", "r²SCAN single point, 7 runs (10 atoms): from 12 s (256 k-points, light settings) to 24 s (256 k-points, spin-polarised, light settings) on 4 vCPUs (AMD EPYC), summing to 2.0 min.", "r²SCAN single point, 4 runs (20 atoms, 128 k-points, spin-polarised, light settings): 11 to 16 s each on 16 vCPUs (AMD EPYC), summing to 55 s.", "r²SCAN relaxation (10 atoms, 256 k-points, 5 steps): 8 s on 16 vCPUs (AMD EPYC).", "r²SCAN single point with band energies (10 atoms, 288 k-points, bands at 141 k-points): 11 s on 16 vCPUs (AMD EPYC).", "Together these used 29 vCPU-minutes."]}}